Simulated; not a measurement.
{"formula": "Pb2ZrTiO6", "space_group": "Cm", "property": "Seebeck coefficient against doping and temperature", "of": {"carriers": "electrons"}, "method": {"name": "Boltzmann equation at a constant relaxation time, on HSE06's bands with spin–orbit coupling, as our own script fitted them to its levels and r²SCAN's", "program": "The DFT code and BoltzTraP2 26.3.1"}, "notes": ["BoltzTraP2 interpolated the bands from 592 k-points that symmetry leaves distinct, and misses further points near the edges by about 1 meV.", "Each mass is that of one parabolic band with as many electrons and the same conductivity or Seebeck coefficient.", "The values without an axis are for grains of all orientations side by side. In so low a symmetry the axes are the conductivity's principal ones, which are found anew at each doping and temperature.", "While one sign of carrier conducts, the coefficient depends on how the relaxation time changes with energy, and not on its length. The second set of values has scattering in proportion to the density of states, which in doped crystals missed measurements by more, nearly always falling short, and sometimes had the wrong sign.", "The highest power factor is sought among the dopings of 10¹⁷ to 10²¹ per cm³ that give the coefficient the carriers' own sign, and leave the Fermi level within 0.5 eV of the gap.", "Doping only moves the Fermi level in the static crystal's bands, which is crude at 10²¹ per cm³. Phonon drag and polarons are left out, and whether the crystal can be so doped or so heated isn't calculated.", "The remaining notes are on the crystal's structure and ground state.", "In a wide-gap oxide of Ti, V, Nb, Ta, Mo or W, the gap in r²SCAN is typically 0 to 15% below the measured edge of absorption, by our tests.", "With spin–orbit coupling a gap in r²SCAN is usually too narrow, so it needn't be nearer the real one than the gap without."], "caution": "Some of these results are doubtful; see the notes after them.", "structure": {"cell": {"a": 5.962, "b": 5.804, "c": 7.983, "beta": 90.44}, "sites": [["Pb", "2a", 0, 0, 0], ["Pb", "2a", 0.001, 0, 0.5207], ["Zr", "2a", 0.4454, 0, 0.2727], ["Ti", "2a", 0.4693, 0, 0.7731], ["O", "2a", 0.3984, 0, 0.0136], ["O", "2a", 0.4001, 0, 0.5399], ["O", "4b", 0.1559, 0.2506, 0.7797], ["O", "4b", 0.1641, 0.2363, 0.2844]], "relaxed_in": "r²SCAN", "starting_structure": "a calculated one from the Materials Project"}, "values": {"net_doping_per_cm3": [1e+18, 1e+19, 1e+20, 1e+21], "seebeck_coefficient_microvolt_per_K": {"300 K": [-491, -295, -122, -37], "600 K": [-590, -393, -207, -75], "900 K": [-655, -457, -266, -110]}, "seebeck_coefficient_with_scattering_by_density_of_states_microvolt_per_K": {"300 K": [-436, -242, -75, 3], "600 K": [-524, -327, -142, -6], "900 K": [-581, -383, -191, -29]}, "seebeck_coefficient_by_axis_microvolt_per_K": {"best conducting": {"300 K": [-488, -292, -120, -41], "600 K": [-584, -387, -200, -82], "900 K": [-646, -448, -273, -116]}, "second": {"300 K": [-491, -295, -123, -32], "600 K": [-594, -397, -212, -69], "900 K": [-662, -464, -256, -106]}, "third": {"300 K": [-493, -297, -122, -36], "600 K": [-592, -395, -209, -72], "900 K": [-658, -460, -269, -106]}}, "conductivity_over_relaxation_time_1e18_per_ohm_m_s": {"300 K": [0.059, 0.58, 5.5, 42], "600 K": [0.052, 0.52, 5.0, 38], "900 K": [0.044, 0.44, 4.3, 31]}, "conductivity_over_relaxation_time_by_axis_1e18_per_ohm_m_s": {"best conducting": {"300 K": [0.067, 0.67, 6.2, 48], "600 K": [0.059, 0.58, 5.5, 43], "900 K": [0.048, 0.47, 4.6, 36]}, "second": {"300 K": [0.06, 0.6, 5.6, 43], "600 K": [0.055, 0.54, 5.3, 38], "900 K": [0.047, 0.47, 4.5, 32]}, "third": {"300 K": [0.049, 0.49, 4.6, 36], "600 K": [0.044, 0.44, 4.2, 32], "900 K": [0.038, 0.38, 3.6, 27]}}, "fermi_level_above_the_conduction_band_bottom_eV": {"300 K": [-0.08, -0.02, 0.07, 0.29], "600 K": [-0.22, -0.1, 0.04, 0.26], "900 K": [-0.4, -0.22, -0.03, 0.22]}, "conductivity_mass_in_electron_masses": {"300 K": [0.48, 0.48, 0.51, 0.67], "600 K": [0.54, 0.54, 0.56, 0.75], "900 K": [0.64, 0.64, 0.66, 0.9]}, "seebeck_mass_in_electron_masses": {"300 K": [0.98, 0.98, 0.99, 1.2], "600 K": [1.1, 1.1, 1.1, 1.3], "900 K": [1.2, 1.2, 1.2, 1.3]}, "highest_power_factor_over_relaxation_time_1e10_W_per_m_K2_s": {"300 K": 8.2, "600 K": 25, "900 K": 41}, "doping_at_that_power_factor_per_cm3": {"300 K": 9e+19, "600 K": 4e+20, "900 K": 5e+20}, "seebeck_coefficient_at_that_power_factor_microvolt_per_K": {"300 K": -129, "600 K": -123, "900 K": -150}, "gap_of_these_bands_eV": 3.64}, "ground_state": {"method": "r²SCAN", "program": "dft", "energy_above_hull_meV_per_atom": 29, "magnetic_order": "none"}, "notes_on_the_results": {"notes": ["The bands are r²SCAN's, corrected by a fit to HSE06's own levels at 76 k-points. Near the edges the fit misses a point that is left out of it by about 7 meV, on average.", "The bands have a gap of 3.64 eV, against a gap of 3.00 eV in r²SCAN with spin–orbit coupling.", "Within 0.3 eV of their bottom, the conduction bands have minima at Γ (one valley), at the zone-boundary point k = (0.5, 0.5, 0) (one valley, 0.01 eV higher) and at the zone-boundary point k = (0.5, 0.5, 0) (one valley, 0.01 eV higher). Here k is in the reciprocal axes of the conventional cell. Valleys with a barrier of under 15 meV between them count as one.", "The remaining notes are on the crystal's structure and ground state.", "The crystal's relaxation began in space group P1 with 10 atoms in the primitive cell, and ended within 0.03 Å of the higher symmetry of space group Cm.", "Another structure of this formula, one from the Materials Project in space group P4mm, lies 8 meV per atom below the crystal."], "on_the_method": {"known_error": "In our only tests with gaps over 1 eV in r²SCAN, on three oxides and TiCoSb, whose gaps reach 2.2 eV, it fell short of all 14 measured coefficients, typically by a third."}}, "run_times": {"this_property": ["r²SCAN+SOC single point with band energies, 8 runs (10 atoms, 64 k-points): from 16 s (bands at 18 k-points) to 36 s (bands at 146 k-points) on 16 vCPUs (AMD EPYC), summing to 3.6 min.", "Gaussian-process model of a hybrid's correction to the bands, 4 runs: 4 to 6 s each on 4 vCPUs (Intel Xeon), summing to 21 s.", "HSE06+SOC single point with band energies, 3 runs (10 atoms, 32 k-points, light settings): from 89 s (bands at 18 k-points) to 2.5 min (bands at 22 k-points) on 16 vCPUs (AMD EPYC), summing to 6.1 min.", "BoltzTraP2, band interpolation and Boltzmann transport (10 atoms, 18 bands, 592 irreducible k-points): 16 s on 4 vCPUs (Intel Xeon).", "BoltzTraP2, band interpolation and search for valleys (10 atoms, 18 bands, 592 irreducible k-points): 8 s on 4 vCPUs (Intel Xeon).", "Together these used 2.6 vCPU-hours."]}}